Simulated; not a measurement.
{"formula": "HfVGe", "space_group": "P4/nmm", "property": "electron–phonon coupling and superconductivity", "method": {"name": "An attempt at harmonic phonons and their coupling to the electrons by linear response in r²SCAN, without spin–orbit coupling, and then at the isotropic Eliashberg equations, with an assumed μ* of 0.13, the conventional value (arXiv:cond-mat/9604124), which we take at the phonons' root mean square energy", "program": "dft", "known_error": "In our tests on 39 superconductors it gave 0.3 to 5.5 times the measured transition temperature, and typically 1.3 times, on 20 its λ was typically 1.5 times the value inferred from experiment, and a few metals that hardly superconduct, or don't, got transitions of up to 12 K."}, "caution": "Some of these results are doubtful; see the notes after them.", "values": {"electron_phonon_coupling_lambda": null, "superconducting_temperature_K": null}, "structure": {"origin_choice": 2, "cell": {"a": 3.691, "c": 7.26}, "sites": [["Hf", "2c", 0.25, 0.25, 0.3622], ["V", "2a", 0.75, 0.25, 0], ["Ge", "2c", 0.25, 0.25, 0.7496]], "relaxed_in": "r²SCAN", "starting_structure": "a calculated one from the Open Quantum Materials Database"}, "ground_state": {"method": "r²SCAN", "program": "dft", "energy_above_hull_meV_per_atom": 0, "magnetic_order": "antiferromagnetic", "kind_of_order_is_decided_in_this_method": false}, "notes_on_the_results": {"notes": ["No value is given. The ground state has moments, which a run in PBEsol didn't keep, and this calculation is of the crystal without them.", "The run's numbers follow all the same. They may be far off.", "The DFT code relaxed the crystal again in r²SCAN, where its volume is 0.5% smaller. Linear response gave its harmonic phonons and their coupling to the electrons, on a mesh that stands for a supercell 11 Å wide. The electrons' smearing of 0.4 eV, with which the phonons were calculated, can hide a weak charge-density wave. For the sums over the Fermi surface, the phonons and their coupling were interpolated onto a much denser mesh.", "Coupling: λ = 0.20, with 0.36 states per eV per atom at r²SCAN's Fermi level. The density of states is averaged over much less than 0.1 eV, and a mean over that range differs from it. The phonons that couple have a logarithmic mean of 22.4 meV and a root mean square of 27.2 meV, so λ⟨ω²⟩ = 146 meV². That product goes inversely as the mass of the atoms that move, so it weighs light atoms most, and compares the strength of scattering only between crystals of like masses. The highest phonon is 39.7 meV.", "Phonons under 23.8 meV give half of λ. By wavevector, the 31% of the zone that couples most strongly gives half. The three lowest of the 18 branches give 19%. By the atoms that move, Hf gives 0.06, V gives 0.08 and Ge gives 0.06.", "Transition: the isotropic Eliashberg equations give none down to 0.1 K with an assumed repulsion of μ* = 0.13, or even 0.10.", "The coupling makes the electrons 1 + λ = 1.20 times as heavy, and with that their heat capacity over the temperature is γ = 3.03 mJ/(mol K²) per formula unit. The bands alone give a plasma energy of E = 3.9 eV and a Fermi speed of v = 0.51 × 10⁶ m/s, in the mean over directions. With no isotropic transition, no gap, penetration depth or coherence length is given.", "With an eighth of the points on the mesh for the Fermi surface, λ comes out 3% lower. The full mesh's density of states is within 3% of the converged one. The phonons' own mesh wasn't refined. At q = (0.5, 0, 0), q = (0.5, 0, 0.5), q = (0.5, 0.5, 0) and q = (0.5, 0.5, 0.5) in the reciprocal axes of the cell that is given, where a distortion would double the primitive cell, the phonons are merely interpolated, so an instability there could be missed.", "The remaining notes are on the crystal's structure and ground state.", "The magnetic order is undecided, since the lowest states are too close to rank with confidence. Only some starts reach its moments, and DFT often gives such a metal moments that the real one lacks, so this one's may not be real."]}, "run_times": {"this_property": ["r²SCAN single point, 2 runs (6 atoms): 5 s (100 k-points) and 11 s (968 k-points) on 4 vCPUs (AMD EPYC).", "r²SCAN relaxation (6 atoms, 384 k-points, 6 steps): 15 s on 4 vCPUs (AMD EPYC).", "r²SCAN DFPT electron–phonon coupling with its ground state, Boltzmann resistivity and Eliashberg equations (6 atoms, 486 k-points, 18-point q-mesh, 9,216-point fine k- and q-mesh): 21 min on 60 vCPUs (Intel Xeon).", "Together these used 21 vCPU-hours."]}}